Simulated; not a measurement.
{"formula": "Ba8SrSb6", "space_group": "R-3", "property": "band gap", "method": {"name": "HSE06, without phonons or spin–orbit coupling, but for the values that name the coupling", "program": "dft"}, "notes": ["HSE06's band edges were sought on its k-mesh, at points where the ground state's bands lie at or near their edges, and where its own levels pointed to a narrower gap. So a place that symmetry doesn't fix is usually taken from those bands, and is only rough.", "The change that spin–orbit coupling makes to the gap is from HSE06 made self-consistent with it.", "Coordinates of k are in the reciprocal axes of the conventional cell."], "structure": {"cell": {"a": 10.132, "c": 21.972}, "sites": [["Ba", "6c", 0, 0, 0.3337], ["Ba", "18f", 0.0012, 0.3323, 0.2324], ["Sr", "3a", 0, 0, 0], ["Sb", "18f", 0.0009, 0.3292, 0.0699]], "relaxed_in": "r²SCAN+rVV10", "starting_structure": "a calculated one from the Alexandria database"}, "values": {"band_gap_eV": 0.65, "gap_type": "indirect", "valence_top_at": "Γ", "conduction_bottom_at": "near k = (0, 0, 1)", "least_direct_gap_eV": 1.11, "least_direct_gap_at": "near k = (0, 0, 1)", "band_gap_with_spin_orbit_eV": 0.62, "least_direct_gap_with_spin_orbit_eV": 1.05}, "ground_state": {"method": "r²SCAN+rVV10", "program": "dft", "energy_above_hull_meV_per_atom": 35, "band_gap_eV": 0.41, "band_gap_with_spin_orbit_eV": 0.39, "magnetic_order": "none"}, "notes_on_the_results": {"notes": ["At their nearest, the two edges' k-points lie 0.29 Å⁻¹ apart."], "on_the_method": {"known_error": "In our tests on 27 semiconductors to which it gave under 1 eV, HSE06 missed the measured gap by 0.2 eV on average."}}, "run_times": {"this_property": ["HSE06 single point with band energies (15 atoms, 3×3×3 k-mesh, bands at 3 k-points): 31 s on 32 vCPUs (AMD EPYC).", "HSE06 single point (15 atoms, 9 k-points): 11 s on 16 vCPUs (AMD EPYC).", "HSE06+SOC single point (15 atoms, 9 k-points): 1.9 min on 16 vCPUs (AMD EPYC).", "Together these used 49 vCPU-minutes."]}}